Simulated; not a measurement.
{"step": "SiCl3* → SiCl2* + Cl*", "face": "NiSi(111)", "about": "Part of a network of reactions for the thermal atomic layer deposition of NiSi on itself. The slab was cut from the crystal at rev-vdW-DF2's lattice (a = 5.156, b = 3.364, c = 5.600 Å), and is 8.2 Å thick, with its lowest 57% of atoms held and Ni and Si outermost. In rev-vdW-DF2 it had the lowest surface energy, by only 1 to 3%, of 39 endings of 9 low-index faces that aren't polar, each in its smallest cell, at chemical potentials midway between those of the film's equilibria with its two neighbouring solids. In rev-vdW-DF2's tests of this slab with Cl, CO and an adatom, a finer k-mesh than the energies' moved an energy of adsorption by up to 0.01 eV (0.8%), a wider cell (where the site was the same) by 0.009 eV (0.7%), and more held layers by 0.03 eV (2.3%), where the percentages are of those energies' mean size.", "method": "Plane-wave PAW DFT in our DFT code. rev-vdW-DF2 made the structures and vibrations, from starts that learned potentials proposed, and r²SCAN+rVV10, optB88-vdW and RPBE are single points on those structures. optB88-vdW is close kin to rev-vdW-DF2, so their agreement shows little, and RPBE has no dispersion, so it binds large fragments too weakly. A star marks what is adsorbed. Each fragment is alone in its cell on a clean face, where a film that grows is crowded and rough. Energies are electronic, with no zero-point energy unless they say so. The slab is Ni42Si48, with its lowest 51 atoms held, in a cell of 1.16 nm² by 25 Å, with a dipole correction. Its k-mesh is 2×2 shifted for structures and 3×3 shifted for energies, which are extrapolated from a Gaussian smearing of 0.2 eV. Each energy had a search for lower electronic states. rev-vdW-DF2's also tested for a magnet, and the other methods have spin only where it found one. Wavenumbers are with the slab held still, so by the reduced mass the stretch of a bond to one of its atoms is too low, by up to about half where that atom is much the lighter. Reactants and products are each at their lowest found, and apart, from runs that aren't among those timed here. Atoms count as bonded within 1.22 times the sum of their covalent radii plus 0.1 Å, and hollows of different stacking aren't told apart.", "search": "The learned potential PET-MAD began 18 scans and 40 guesses with the bonds half made, and refined the lowest, which it also tried at 24 other places. Another learned potential climbed from 32 copies of the lowest tops. DFT tried 3 of the lowest paths, and a lower one may exist. Moves between sites and conformers are taken to be faster than the step. One calculator jumped between all these structures, which is the likely cause of any warning on its trajectory's energy.", "known_errors": ["Against 15 barriers of small molecules on Ru, Rh, Ir and NiAl, derived from measurements (three are those of functionals that match molecular beams, one of them RPBE), the mean absolute error was 0.41 eV (46% of the mean size) in rev-vdW-DF2, 0.50 (55%) in r²SCAN+rVV10, 0.35 (39%) in optB88-vdW and 0.16 (18%) in RPBE. On average rev-vdW-DF2 put the 7 from the gas 0.56 eV (77%) too low, the 5 splittings on the surface 0.29 eV (31%) too low and the 3 recombinations 0.28 eV (22%) too high. In rev-vdW-DF2, 29 differences between them of over 0.2 eV (0.87 on average) were 58% off, and 86% had the right sign. So rev-vdW-DF2 missed our pass mark (0.2 eV and 25%, with differences under 50% off and 85% right in sign). RPBE met it. Trends between faces are barely tested. No measured case had a halogen, a precursor or a large ligand, or was on Mo or a silicide.", "A random 162 steps were searched again on PET-MAD alone, about three times as hard and from another seed. In rev-vdW-DF2 its top was over 0.1 eV lower (about 14% of a typical barrier) in 24, and that much higher in 11. Only 10 of the lower ones were converged saddles that lead to the products, and those were at most 0.5 eV lower.", "As a test of the program alone, VASP made r²SCAN+rVV10 single points on the same structures for 1099 steps of smaller fragments without spin. Its barriers differed from our DFT code's by a mean 0.004 eV (0.6% of their mean size), and by at most 0.03."], "outcome": "The top is a saddle that was converged on DFT's forces, with a negative curvature along its mode. DFT relaxations from its two sides gave the structures before and after it. Those could stop at 0.05 eV/Å, so either may be a shelf and no true minimum.", "top_above_the_reactants_eV": {"rev-vdW-DF2": 0.15, "r²SCAN+rVV10": 0.17, "optB88-vdW": 0.21, "RPBE": 0.31, "range": "0.16 eV, 76% of their mean size (0.06 eV without RPBE)"}, "reaction_energy_eV": {"rev-vdW-DF2": -0.62, "r²SCAN+rVV10": -0.7, "optB88-vdW": -0.57, "RPBE": -0.58, "range": "0.13 eV, 21% of their mean size (0.13 eV without RPBE)", "signs": "agree"}, "rates": {"about": "By transition-state theory, at kT/h over the highest in free energy of the top and the two sides, with no tunnelling, diffusion or count of equivalent paths. Where two fragments meet, a constant is per site, and is to be multiplied by both coverages. The adsorbate's atoms vibrate harmonically on a rigid slab, with imaginary modes and those under 50 cm⁻¹ raised to that, which understates the entropy of what is loosely bound.", "°C": [200, 300, 400], "forward": {"rev-vdW-DF2_zero_point_change_to_the_top_eV": -0.02, "rev-vdW-DF2_prefactor_over_the_top_at_300_°C_per_s": "4.1e+12", "log10_rate_constant_per_s": {"rev-vdW-DF2": [11.2, 11.5, 11.7], "r²SCAN+rVV10": [11.0, 11.3, 11.5], "optB88-vdW": [10.6, 10.9, 11.2], "RPBE": [9.5, 10.1, 10.5], "range": [1.7, 1.4, 1.2], "range_without_RPBE": [0.6, 0.6, 0.5]}}, "backward": {"rev-vdW-DF2_zero_point_change_to_the_top_eV": -0.01, "rev-vdW-DF2_prefactor_over_the_top_at_300_°C_per_s": "3.3e+12", "log10_rate_constant_per_s": {"rev-vdW-DF2": [4.4, 5.8, 6.8], "r²SCAN+rVV10": [3.4, 5.0, 6.1], "optB88-vdW": [4.3, 5.7, 6.7], "RPBE": [3.2, 4.8, 6.0], "range": [1.2, 1.0, 0.8], "range_without_RPBE": [1.0, 0.8, 0.7]}}}, "in_rev-vdW-DF2": {"apart": {"SiCl3*": "Si to 1 Si", "Cl*": "Cl to 1 Si", "SiCl2*": "Si to 2 Si"}, "along_the_path": {"before": {"eV_against_the_top_on_the_structures_mesh": -0.08, "parting_Si2–Cl3_Å": 2.35, "bonded": "Si to 1 Ni and 1 Si; Cl to 1 Si"}, "top": {"eV_against_the_top_on_the_structures_mesh": 0.0, "parting_Si2–Cl3_Å": 2.98, "bonded": "Si to 1 Ni; Cl to 1 Si"}, "after": {"eV_against_the_top_on_the_structures_mesh": -0.34, "parting_Si2–Cl3_Å": 3.93, "bonded": "Si to 1 Ni and 1 Si; Cl to 1 Si"}}, "at_the_top": {"bonds_to_the_slab_Å": {"Si2–Ni(s)": [2.14], "Cl3–Si(s)": [2.16]}, "own_bonds_Å": {"Cl1–Si2": 2.06, "Si2–Cl4": 2.07}, "bader_charge_e": -0.47, "bader_charges_e": {"Cl1": -0.71, "Si2": 1.68, "Cl3": -0.72, "Cl4": -0.72}, "work_function_eV": {"clean": 4.92, "with_it": 5.0}, "d_band_centre_of_the_bonded_atoms_when_clean_eV": -2.02, "largest_move_of_a_slab_atom_Å": 0.14, "wavenumbers_cm-1": "45i 29 45 71 88 121 127 148 243 290 520 544", "structure_Å": "Cl1 0.00 0.00 3.37; Si2 0.94 1.12 1.93; Cl3 -0.60 3.66 2.11; Cl4 2.60 1.92 2.88; Ni(s) 0.61 1.15 -0.18; Si(s) -0.04 3.44 0.04"}}, "run_times": ["a search for a fragment's poses with the learned potential PET-MAD (94 atoms): 566 s on 16 vCPUs (AMD EPYC).", "a search for a step's saddles with the learned potential PET-MAD (94 atoms): 638 s on 16 vCPUs (AMD EPYC).", "rev-vdW-DF2 search for a saddle and its ends in our DFT code, with the learned potential PET-MAD choosing the steps (94 atoms): 808 s on 16 vCPUs (AMD EPYC).", "rev-vdW-DF2 relaxation of a slab in our DFT code (90 atoms): 40 s on 16 vCPUs (AMD EPYC).", "rev-vdW-DF2 single point on a slab in our DFT code, with a search for lower electronic states, 3 runs (90 to 94 atoms): 27 to 395 s each on 16 vCPUs (AMD EPYC).", "r²SCAN+rVV10 single point on a slab in our DFT code, with a search for lower electronic states, 2 runs (90 to 94 atoms): 126 to 223 s each on 16 vCPUs (AMD EPYC).", "optB88-vdW single point on a slab in our DFT code, with a search for lower electronic states, 2 runs (90 to 94 atoms): 44 to 56 s each on 16 vCPUs (AMD EPYC).", "RPBE single point on a slab in our DFT code, with a search for lower electronic states, 2 runs (90 to 94 atoms): 29 to 47 s each on 16 vCPUs (AMD EPYC).", "searches for saddles and their ends with a learned potential, and not DFT (94 atoms): 19 s on one shared H100.", "rev-vdW-DF2 force constants of an adsorbate by finite differences in our DFT code (94 atoms): 533 s on 16 vCPUs (AMD EPYC)."]}